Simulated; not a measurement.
{"material": "amorphous Ga₀.₈Ge₀.₂O₁.₆ on Si", "family": "amorphous insulators on silicon, germanium and other cubic channels", "design": {"channel": "Si", "host": "Ga", "guest": "Ge", "share": 0.2, "nitrogen": 0}, "what": "one cell of amorphous Ga₀.₈Ge₀.₂O₁.₆", "formula": "Ga36Ge9O72", "method": "Quenched from the melt with the learned potential PET-MAD, which also gave the vibrations, and relaxed with its cell in r²SCAN (our DFT code). The gap with vibrations is from one snapshot, so its difference from the gap at rest is noisy. A gap is at Γ. It passes over one filled level for every 20 anions, and up to as many empty ones that are spread over fewer than ten atoms. The optical permittivity is from r²SCAN in VASP.", "check_against_measurements": {"summary": "This method failed its check, against internal photoemission from one group on 12 channels and photoemission from seven groups on silicon. Between channels, a change in the insulator's conduction edge over the channel's valence edge was 0.68 eV off (root mean square), where 0.5 was allowed and predicting no change gives 0.70. A change of insulator was 0.69 eV off for electrons, against 0.64, and 0.87 for holes, against 0.92. Without silica, both were about twice as far off as predicting no change. Against internal photoemission, the conduction edges of insulators other than silica lay 0.5 eV too low on silicon, on average, and 0.5 eV too high on germanium. Barriers for holes were 0.7 eV too high on average, and Al₂O₃'s and HfO₂'s on silicon 0.9 to 2.3 eV too high. Nine of the alloy channels weren't compared, SiGe among them. The channel's gap, which the barrier for electrons subtracts, is unchecked, as are the density, the permittivity and the bonds.", "properties": {}}, "caveats": ["By our own rule, a cell is partly crystallised if its cations' strongest Bragg peak is over half a perfect crystal's. Glassy ones have 0.15 to 0.4 of it, and some lie between.", "The hybrid's gaps of these glasses can miss those of real films by about 2 eV either way. Silica's is 9.9 eV against a measured 8.9 (Afanas'ev and Stesmans, 2000)."], "quench_ps": 14.1, "partly_crystallised": false, "density_g_cm3": 4.406, "optical_permittivity_zz": 3.022, "gap_ev": {"r2scan": 2.611, "hse06": 3.78, "dielectric_dependent_pbe0": 5.336, "dielectric_dependent_pbe0_with_vibrations": 5.175}, "cations": {"Ga": {"anions_around": 4.278, "median_bond_angstrom": 1.874}, "Ge": {"anions_around": 4.0, "median_bond_angstrom": 1.751}}, "largest_force_left_ev_angstrom": 0.048, "structure_from_learned_potential": {"lattice_angstrom": [[11.838, 0.0, 0.0], [0.0, 11.838, 0.0], [0.0, 0.0, 11.838]], "sites_fractional": [["Ga", 0.2512, 0.0209, 0.568], ["O", 0.7995, 0.8607, 0.4942], ["Ga", 0.2275, 0.7778, 0.365], ["O", 0.1041, 0.564, 0.7558], ["O", 0.3455, 0.5454, 0.7016], ["O", 0.5683, 0.9439, 0.4704], ["O", 0.4467, 0.5632, 0.2568], ["Ga", 0.7612, 0.3688, 0.1975], ["O", 0.2156, 0.8617, 0.997], ["Ga", 0.4604, 0.2006, 0.6168], ["O", 0.1854, 0.9001, 0.4742], ["O", 0.3922, 0.9883, 0.1094], ["O", 0.4071, 0.0517, 0.616], ["O", 0.603, 0.482, 0.7121], ["Ga", 0.7397, 0.5226, 0.6439], ["O", 0.0257, 0.2417, 0.7054], ["O", 0.8432, 0.8859, 0.7402], ["O", 0.8172, 0.0839, 0.3986], ["O", 0.5025, 0.1281, 0.2393], ["O", 0.146, 0.4209, 0.5651], ["O", 0.8783, 0.2625, 0.8907], ["O", 0.1898, 0.7118, 0.6125], ["O", 0.623, 0.6775, 0.3819], ["O", 0.7452, 0.0686, 0.9063], ["O", 0.5634, 0.1852, 0.7433], ["Ga", 0.8132, 0.4008, 0.9457], ["Ge", 0.5387, 0.4935, 0.1586], ["O", 0.9968, 0.0316, 0.5732], ["Ga", 0.3575, 0.6119, 0.8536], ["Ga", 0.2181, 0.4552, 0.7001], ["Ge", 0.2562, 0.9287, 0.1173], ["O", 0.8504, 0.2831, 0.2942], ["Ga", 0.5189, 0.9463, 0.6195], ["O", 0.6179, 0.9478, 0.7339], ["O", 0.9734, 0.4447, 0.9009], ["O", 0.5101, 0.1674, 0.9811], ["Ga", 0.6894, 0.086, 0.7582], ["Ga", 0.5367, 0.803, 0.8124], ["O", 0.7471, 0.4846, 0.4989], ["O", 0.4945, 0.4835, 0.4784], ["O", 0.659, 0.3594, 0.928], ["Ga", 0.0377, 0.305, 0.8534], ["Ga", 0.4341, 0.9193, 0.3867], ["O", 0.1939, 0.3556, 0.8188], ["Ga", 0.1097, 0.2671, 0.5753], ["O", 0.9693, 0.7443, 0.6106], ["O", 0.2351, 0.8489, 0.2338], ["O", 0.4704, 0.7998, 0.6579], ["Ga", 0.5407, 0.2288, 0.123], ["O", 0.7909, 0.1277, 0.6567], ["Ga", 0.0839, 0.7942, 0.527], ["O", 0.4975, 0.852, 0.2611], ["O", 0.3572, 0.3011, 0.3393], ["Ga", 0.7149, 0.9582, 0.4128], ["Ga", 0.724, 0.924, 0.9637], ["Ga", 0.3184, 0.7817, 0.658], ["Ga", 0.787, 0.1267, 0.2388], ["Ga", 0.3058, 0.3889, 0.9354], ["Ga", 0.8875, 0.1282, 0.9617], ["O", 0.695, 0.9919, 0.2582], ["O", 0.744, 0.6887, 0.6784], ["Ga", 0.0446, 0.1156, 0.1941], ["Ga", 0.4693, 0.4612, 0.6363], ["Ga", 0.4526, 0.0219, 0.9669], ["O", 0.2509, 0.9229, 0.6944], ["O", 0.2757, 0.7408, 0.811], ["O", 0.3873, 0.331, 0.6421], ["O", 0.0114, 0.4607, 0.3626], ["O", 0.5266, 0.1974, 0.475], ["O", 0.0777, 0.2609, 0.2294], ["O", 0.8743, 0.8804, 0.977], ["O", 0.1731, 0.0631, 0.1158], ["O", 0.9654, 0.0474, 0.84], ["O", 0.2685, 0.5464, 0.3891], ["O", 0.9302, 0.6806, 0.8379], ["O", 0.0812, 0.8521, 0.8186], ["O", 0.0279, 0.0319, 0.323], ["Ga", 0.5521, 0.9758, 0.1861], ["O", 0.8832, 0.4827, 0.685], ["Ge", 0.2103, 0.1555, 0.9944], ["Ge", 0.962, 0.0853, 0.4418], ["Ge", 0.9599, 0.5414, 0.7921], ["O", 0.376, 0.7734, 0.42], ["O", 0.4758, 0.3645, 0.1321], ["Ge", 0.9904, 0.3226, 0.3284], ["Ge", 0.43, 0.177, 0.3666], ["O", 0.6931, 0.2275, 0.1597], ["O", 0.9008, 0.1038, 0.1211], ["O", 0.2866, 0.5371, 0.9617], ["O", 0.5943, 0.9588, 0.0401], ["O", 0.4296, 0.903, 0.8709], ["O", 0.5764, 0.567, 0.0422], ["O", 0.3511, 0.0479, 0.389], ["O", 0.5059, 0.6501, 0.8443], ["O", 0.4514, 0.3982, 0.8708], ["Ga", 0.127, 0.5297, 0.4345], ["Ga", 0.5453, 0.2745, 0.8692], ["O", 0.2908, 0.0662, 0.9061], ["O", 0.6733, 0.794, 0.8932], ["Ge", 0.8315, 0.7973, 0.6203], ["O", 0.2907, 0.2697, 0.0309], ["Ga", 0.7739, 0.6898, 0.8423], ["O", 0.0728, 0.1961, 0.9633], ["Ga", 0.121, 0.7167, 0.7589], ["Ga", 0.4889, 0.7031, 0.3233], ["Ga", 0.3821, 0.4495, 0.3726], ["Ga", 0.935, 0.1139, 0.6961], ["O", 0.0019, 0.2351, 0.4571], ["O", 0.6479, 0.457, 0.263], ["O", 0.1023, 0.693, 0.405], ["O", 0.2184, 0.1663, 0.5534], ["Ga", 0.5891, 0.5086, 0.8907], ["Ge", 0.9457, 0.8979, 0.8488], ["O", 0.8386, 0.4344, 0.0912], ["Ga", 0.2629, 0.9089, 0.856], ["Ga", 0.6368, 0.5284, 0.4109], ["O", 0.7476, 0.544, 0.8769]]}, "structure_after_r2scan": {"lattice_angstrom": [[12.052, 0.155, 0.097], [0.155, 11.534, -0.026], [0.097, -0.026, 11.703]], "sites_fractional": [["Ga", 0.2595, 0.0337, 0.5802], ["O", 0.8275, 0.8579, 0.4842], ["Ga", 0.2442, 0.691, 0.3272], ["O", 0.1089, 0.5671, 0.7511], ["O", 0.3483, 0.549, 0.6979], ["O", 0.5867, 0.9534, 0.4628], ["O", 0.4481, 0.5803, 0.2582], ["Ga", 0.7589, 0.3731, 0.1948], ["O", 0.2204, 0.8432, 0.9995], ["Ga", 0.4629, 0.2021, 0.6217], ["O", 0.2058, 0.9216, 0.4732], ["O", 0.3774, 0.9913, 0.12], ["O", 0.4121, 0.0526, 0.6186], ["O", 0.6071, 0.4807, 0.7062], ["Ga", 0.7483, 0.5163, 0.643], ["O", 0.0179, 0.2443, 0.7095], ["O", 0.8465, 0.8848, 0.7384], ["O", 0.8192, 0.0882, 0.4009], ["O", 0.5069, 0.1291, 0.2444], ["O", 0.1531, 0.4212, 0.5628], ["O", 0.8761, 0.262, 0.896], ["O", 0.2034, 0.7143, 0.5982], ["O", 0.6289, 0.6863, 0.3895], ["O", 0.7323, 0.0652, 0.9112], ["O", 0.5645, 0.1875, 0.7437], ["Ga", 0.8099, 0.405, 0.941], ["Ge", 0.5396, 0.5051, 0.1571], ["O", 0.9984, 0.0316, 0.5762], ["Ga", 0.357, 0.6119, 0.8533], ["Ga", 0.2488, 0.427, 0.6911], ["Ge", 0.2525, 0.9202, 0.1164], ["O", 0.846, 0.2895, 0.2952], ["Ga", 0.526, 0.9432, 0.6009], ["O", 0.6136, 0.9423, 0.7272], ["O", 0.9717, 0.4479, 0.8982], ["O", 0.5069, 0.1655, 0.9876], ["Ga", 0.6861, 0.0779, 0.7572], ["Ga", 0.5375, 0.8065, 0.8049], ["O", 0.7441, 0.472, 0.4966], ["O", 0.4904, 0.4962, 0.4737], ["O", 0.655, 0.3604, 0.9318], ["Ga", 0.0384, 0.3047, 0.8579], ["Ga", 0.3314, 0.9103, 0.3609], ["O", 0.1993, 0.3525, 0.8216], ["Ga", 0.0985, 0.2694, 0.5774], ["O", 0.9963, 0.7576, 0.6062], ["O", 0.2405, 0.8385, 0.2452], ["O", 0.4735, 0.7978, 0.6479], ["Ga", 0.5421, 0.2317, 0.1268], ["O", 0.7902, 0.1289, 0.6629], ["Ga", 0.1087, 0.8047, 0.5084], ["O", 0.4707, 0.8658, 0.2797], ["O", 0.3587, 0.3064, 0.3391], ["Ga", 0.7276, 0.9548, 0.4174], ["Ga", 0.7156, 0.9181, 0.9754], ["Ga", 0.3257, 0.7821, 0.6517], ["Ga", 0.7846, 0.1253, 0.2414], ["Ga", 0.3043, 0.3897, 0.9424], ["Ga", 0.8711, 0.1227, 0.9632], ["O", 0.7053, 0.984, 0.2591], ["O", 0.7589, 0.689, 0.6657], ["Ga", 0.0356, 0.1114, 0.1909], ["Ga", 0.4754, 0.4712, 0.6331], ["Ga", 0.4528, 0.0152, 0.983], ["O", 0.2532, 0.9256, 0.6982], ["O", 0.2777, 0.7418, 0.8038], ["O", 0.3868, 0.3403, 0.6411], ["O", 0.0058, 0.4645, 0.3678], ["O", 0.5248, 0.2092, 0.4777], ["O", 0.0685, 0.26, 0.2264], ["O", 0.8656, 0.8766, 0.9814], ["O", 0.1641, 0.0541, 0.117], ["O", 0.9573, 0.0428, 0.8473], ["O", 0.2534, 0.5325, 0.355], ["O", 0.9242, 0.6858, 0.8376], ["O", 0.0803, 0.8483, 0.8244], ["O", 0.0269, 0.0259, 0.323], ["Ga", 0.5578, 0.973, 0.2138], ["O", 0.895, 0.4876, 0.6761], ["Ge", 0.209, 0.156, 0.0008], ["Ge", 0.9601, 0.0822, 0.4435], ["Ge", 0.9697, 0.5461, 0.786], ["O", 0.357, 0.7503, 0.4166], ["O", 0.4764, 0.3732, 0.1386], ["Ge", 0.9828, 0.325, 0.3282], ["Ge", 0.4316, 0.1789, 0.3711], ["O", 0.6924, 0.2294, 0.1609], ["O", 0.8952, 0.1006, 0.1221], ["O", 0.2893, 0.5428, 0.9694], ["O", 0.588, 0.9514, 0.0596], ["O", 0.4311, 0.8996, 0.8789], ["O", 0.5769, 0.5775, 0.0387], ["O", 0.3424, 0.0632, 0.394], ["O", 0.5034, 0.6502, 0.8386], ["O", 0.4479, 0.3984, 0.8722], ["Ga", 0.1206, 0.5247, 0.4417], ["Ga", 0.5446, 0.2731, 0.8748], ["O", 0.2884, 0.0628, 0.9119], ["O", 0.6693, 0.7927, 0.8911], ["Ge", 0.8535, 0.7961, 0.6145], ["O", 0.2873, 0.2706, 0.0422], ["Ga", 0.7726, 0.692, 0.8319], ["O", 0.0749, 0.1979, 0.9682], ["Ga", 0.1264, 0.7215, 0.7418], ["Ga", 0.4953, 0.722, 0.3432], ["Ga", 0.3905, 0.4559, 0.3601], ["Ga", 0.9313, 0.112, 0.7029], ["O", 0.9994, 0.2356, 0.4575], ["O", 0.6455, 0.4656, 0.2617], ["O", 0.1053, 0.6877, 0.397], ["O", 0.221, 0.1823, 0.5781], ["Ga", 0.5885, 0.5121, 0.8869], ["Ge", 0.9428, 0.8863, 0.8531], ["O", 0.8297, 0.4457, 0.0874], ["Ga", 0.2677, 0.905, 0.8591], ["Ga", 0.6385, 0.5317, 0.4128], ["O", 0.7448, 0.5415, 0.863]]}, "run_times": ["r²SCAN and HSE06 on the channel's crystal in our DFT code (8 atoms): 26 s on 16 vCPUs (Intel Xeon).", "melt, quench and vibrations of the glass with PET-MAD, 6 runs (117 atoms): 2,057 to 2,194 s each on 4 vCPUs (AMD EPYC).", "r²SCAN relaxation of the glass in our DFT code, 6 runs (117 atoms): 357 to 441 s each on 16 vCPUs (Intel Xeon).", "levels of the glass in our DFT code, once with HSE06 and twice with dielectric-dependent PBE0, 6 runs (117 atoms): 506 to 1,132 s each on 16 vCPUs (Intel Xeon).", "melt and quench of the insulator on the channel with PET-MAD, 10 runs (234 atoms): 721 to 1,698 s each on 16 vCPUs (AMD EPYC, Intel Xeon).", "r²SCAN relaxation of the stack in our DFT code, 10 runs (234 atoms): 121 to 409 s each on 16 vCPUs (AMD EPYC, Intel Xeon)."]}